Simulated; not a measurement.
{"formula": "CuNb2Se4S2", "space_group": "C2/m", "property": "magnetic ground state among collinear orders", "method": {"name": "r²SCAN+rVV10", "program": "dft", "known_error": "On metals with no moment on V to Ni or in an f shell in our tests, it told rightly whether a magnet has a net moment or is an antiferromagnet in 4 of 7, gave moments to 7 of 18 that have no magnetic order, and made weak magnets' moments several times too large. Its competing phases and elements may have used any of our builds. Put on one zero, their energies agreed within 0.13 meV per atom in nine of ten, but about one magnetic run in fifty ended in another state."}, "notes": ["The moments are spins alone, and a site's is that within a sphere whose radius is about 0.4 of its atom's shortest bond.", "A label such as Se1 counts that element's sites, in the structure's order."], "caution": "Some of these results are doubtful; see the notes after them.", "values": {"magnetic_order": "antiferromagnetic", "kind_of_order_is_decided_in_this_method": true, "net_moment_μB_per_formula_unit": 0.0, "site_moments_μB": {"Cu": [0.17, -0.17], "Se1": [0.06, -0.06], "S": [0.04, -0.04]}, "list_of_orders": [{"order": "an opposed order", "energy_meV_per_magnetic_atom": -10.6}, {"order": "the ground state's order (spins opposed in all of the Cu–Cu pairs at 3.34 Å, half at 6.43 Å and half at 9.43 Å)", "energy_meV_per_magnetic_atom": -6.1}, {"order": "spins opposed in none of the Cu–Cu pairs at 3.34 Å, none at 6.43 Å and all at 9.43 Å", "energy_meV_per_magnetic_atom": -3.7}, {"order": "spins opposed in none of the Cu–Cu pairs at 3.34 Å, all at 6.43 Å and none at 9.43 Å", "energy_meV_per_magnetic_atom": -2.3}, {"order": "parallel spins", "energy_meV_per_magnetic_atom": 0}]}, "structure": {"cell": {"a": 12.42, "b": 3.336, "c": 10.141, "beta": 115.89}, "sites": [["Cu", "2a", 0, 0, 0], ["Nb", "4i", 0.3248, 0, 0.7181], ["Se", "4i", 0.0006, 0, 0.2384], ["Se", "4i", 0.341, 0, 0.4561], ["S", "4i", 0.2023, 0, 0.1195]], "relaxed_in": "r²SCAN+rVV10", "starting_structure": "a calculated one from the Open Quantum Materials Database"}, "ground_state": {"method": "r²SCAN+rVV10", "program": "dft", "energy_above_hull_meV_per_atom": 71}, "notes_on_the_results": {"notes": ["By their coarse meshes of k-points, the list's energies can be several meV off.", "Spins are opposed in all of the Cu–Cu pairs at 3.34 Å. Each spin is spread over several atoms or lies between them. The spin density's absolute value adds up to 0.62 μB per formula unit, and the moments within atomic spheres, without their signs, to 0.39. The state that counts as parallel spins has a net moment of 0.37 μB per formula unit. DFT often gives a metal weak moments that the real one lacks, so this one's may not be real.", "This is the lowest state found from ten collinear starts. The list's distances and energies, per Cu, are from rougher runs with fewer k-points, on the structure relaxed from parallel spins. With the two compared states relaxed and with the full k-points, this state lies 11.5 meV per Cu below parallel spins. Most of the moment lies outside the spheres of the atoms that count as magnetic, so these energies aren't couplings between those atoms' spins. The list leaves out the starts that lost their opposed spins, or that were compared only on other k-points, and some higher states. With the full k-points, the start that is lowest in the list ends 2.5 meV per Cu above this order, before either is relaxed. On the structure relaxed from parallel spins, this order lies 10.9 meV per Cu below them with the full k-points, and 10.5 below them with a finer mesh."]}}